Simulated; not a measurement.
{"material": "V(110) on YF₃(111) (β-YF₃ structure)", "family": "metal films on oxides and halides", "design": {"metal": "V(110)", "substrate": "YF3(111)"}, "interface": "V(110) on YF₃(111) (β-YF₃ structure)", "metal_structure": "bcc", "model": "A clean film on a clean face, at 0 K. It is strained to a common cell with at least six of its atoms to a layer, and never to a smaller one or a multiple of that, even where the two lattices match, so it usually meets the face at many different sites. The work of adhesion is the work to part them, or twice the metal's surface energy if that is less. The contact angle follows from it by the Young–Dupré equation.", "method": "r²SCAN+rVV10 with PAW at 450 eV, in the DFT code. The learned potential PET-MAD searched for the face's reconstruction and the film's placing, and DFT relaxed the lowest that it found, with the ceramic's lower half held and the film's outer layers rigid. There is no dipole correction. Each material's crystal and surface energy, and an insulator's band edges, were calculated once beforehand, and aren't among this design's timed runs.", "check_against_measurements": {"summary": "The work of adhesion was compared with published wetting, mostly read at second hand (Harding 1970, Ogino 1973, Li 1992, Gladkikh 2015, and others). Nearly all is of liquid drops, whose works were divided by 0.78, the median ratio of the liquids' measured tensions to the calculated surface energies. On 46 pairs, changes were 0.73 J/m² off, against 0.84 for predicting none, but changes of substrate alone were no better than predicting none, and Fe, Co and Ni on silica came out about 1 J/m² too low. So the least change is supported only for a change of metal. A single contact angle, fitted to all pairs, does better, at 0.60. Pairs that reacted in the laboratory were left out, though some are allowed here, such as Ti on MgO. The angle was not scored, and the height and the barrier are unchecked. Three pairs that were found later, on Y₂O₃ and BaTiO₃, were missed by 0.4 to 0.6 J/m², and leave those figures nearly as they are. Only 16 of the listed crystals were compared, so the rest are unchecked, as are films of Sb, Bi and compounds.", "properties": {"work of adhesion": {"bar": "missed, with an error in a change of 0.73 J/m² where at most 0.45 was allowed, and 73% of signs right where 80% were needed", "least_change_taken_as_resolved": "0.8 J/m²"}}, "failed": {"a work of adhesion's change between two substrates": "an error in a change of 0.68 J/m², against a bar of 0.45 and 0.60 for predicting no change"}}, "work_of_adhesion_J_per_m2": 1.12, "work_to_part_J_per_m2": 1.12, "work_to_part_before_sides_relax_J_per_m2": 1.93, "work_to_part_by_PET_MAD_J_per_m2": 1.05, "given_back_as_sides_relax_J_per_m2": {"film": 0.24, "ceramic": 0.57}, "contact_angle_degrees": 128, "metal_surface_energy_J_per_m2": 2.92, "ceramic_surface_energy_mean_of_both_faces_J_per_m2": 0.97, "first_layer_above_highest_ceramic_atom_angstrom": 1.89, "first_layer_to_nearest_ceramic_atom": {"V–F": {"least_angstrom": 1.96, "mean_angstrom": 2.6, "film_atoms": 10, "film_atoms_near_the_least": 5, "near_means_within_angstrom": 0.35}, "V–Y": {"least_angstrom": 3.12, "mean_angstrom": 3.51, "film_atoms": 10, "film_atoms_near_the_least": 3, "near_means_within_angstrom": 0.35}}, "in_the_top_angstrom_of_a_cell_of_the_bare_face": "4 F", "area_angstrom2": 59.5, "film_principal_strains": [-0.0007, -0.0487], "angle_as_laid_between_film_shortest_in_plane_bond_and_face_shortest_repeat_degrees": 37.2, "k_mesh": [4, 3, 1], "electron_barrier_with_HSE06_edges_eV": 3.44, "ceramic_HSE06_gap_on_its_mesh_eV": 10.32, "barrier_range_over_the_middle_atoms_eV": 0.7, "barrier_definition": "The bulk's HSE06 conduction edge, lined up on the electrostatic potential at the slab's middle atoms, less the slab's r²SCAN+rVV10 Fermi level. The range is the span of those atoms' line-ups. That span is between single sites of a thin, relaxed slab, and isn't the mean's error. In 173 test designs the innermost atoms alone moved the mean by at most about 0.25 eV.", "bulk_HSE06_and_r2SCAN_edges_seconds_on_16_CPUs": 31, "crystals": ["YF₃ is indexed in Pnma, with a = 6.364 Å, b = 6.838 Å, c = 4.347 Å, as DFT relaxed it. It started from the Crystallography Open Database's entry 4124705, which PET-MAD relaxed first."], "structure_relaxed_by_PET_MAD": {"cell_angstrom": [[7.707, 0.0, 0.0], [2.452, 7.723, 0.0], [0.0, 0.0, 28.494]], "elements": ["F", "F", "F", "F", "Y", "F", "F", "Y", "Y", "F", "F", "Y", "F", "F", "F", "F", "F", "F", "F", "F", "Y", "F", "F", "Y", "Y", "F", "F", "Y", "F", "F", "F", "F", "F", "F", "F", "F", "Y", "F", "F", "Y", "Y", "F", "F", "Y", "F", "F", "F", "F", "V", "V", "V", "V", "V", "V", "V", "V", "V", "V", "V", "V", "V", "V", "V", "V", "V", "V", "V", "V", "V", "V", "V", "V", "V", "V", "V", "V", "V", "V", "V", "V", "V", "V", "V", "V", "V", "V", "V", "V"], "positions_angstrom": [[6.72, 6.795, 5.5], [1.054, 1.328, 5.818], [6.737, 3.662, 6.091], [4.523, 5.338, 6.112], [4.762, 7.451, 6.529], [2.615, 3.462, 6.693], [4.141, 1.261, 6.56], [8.161, 7.324, 7.004], [4.776, 3.373, 7.166], [6.476, 1.601, 7.388], [2.681, 6.955, 7.369], [8.327, 2.959, 7.475], [8.568, 5.274, 7.773], [6.22, 6.739, 8.098], [2.011, 1.221, 8.188], [6.459, 3.982, 8.595], [4.11, 4.926, 8.676], [8.524, 7.484, 9.17], [4.42, 2.166, 9.217], [1.962, 3.548, 9.325], [2.243, 5.787, 9.659], [7.787, 1.859, 9.786], [4.093, 7.111, 9.885], [5.788, 5.578, 10.058], [2.275, 1.559, 10.374], [6.429, 7.732, 10.64], [8.003, 5.238, 10.771], [5.838, 1.37, 10.77], [6.073, 3.586, 11.2], [3.714, 4.975, 11.262], [9.665, 7.344, 11.335], [3.993, 2.238, 11.851], [1.694, 3.147, 12.038], [6.004, 5.806, 12.333], [1.85, 0.369, 12.305], [7.189, 1.924, 12.72], [7.546, 4.148, 12.848], [5.384, 0.219, 12.97], [9.484, 5.45, 13.124], [3.498, 3.969, 13.272], [9.975, 7.579, 13.57], [4.118, 6.109, 14.103], [5.551, 3.719, 14.127], [5.874, 7.546, 13.854], [3.49, 2.031, 14.351], [1.222, 3.599, 14.72], [7.23, 5.7, 14.428], [1.382, 0.941, 14.587], [15.436, 11.433, 16.294], [13.475, 9.885, 16.368], [16.489, 15.29, 16.893], [14.377, 13.696, 16.351], [12.464, 12.151, 16.465], [10.47, 10.708, 16.498], [16.171, 9.071, 16.624], [13.721, 16.065, 16.511], [11.731, 14.515, 16.755], [17.306, 13.136, 16.384], [16.766, 11.072, 18.615], [14.753, 9.539, 18.672], [17.99, 14.899, 18.762], [15.914, 13.325, 18.642], [13.922, 11.798, 18.576], [11.902, 10.294, 18.613], [9.86, 8.762, 18.694], [15.104, 15.686, 18.723], [13.122, 14.093, 18.677], [11.075, 12.549, 18.645], [15.34, 11.428, 20.89], [13.308, 9.883, 20.89], [16.566, 15.29, 20.89], [14.534, 13.745, 20.89], [12.503, 12.2, 20.89], [10.471, 10.656, 20.89], [16.146, 9.111, 20.89], [13.728, 16.062, 20.89], [11.697, 14.517, 20.89], [17.372, 12.973, 20.89], [16.759, 11.042, 22.994], [14.727, 9.497, 22.994], [17.985, 14.904, 22.994], [15.953, 13.359, 22.994], [13.921, 11.814, 22.994], [11.89, 10.27, 22.994], [9.858, 8.725, 22.994], [15.147, 15.676, 22.994], [13.116, 14.131, 22.994], [11.084, 12.586, 22.994]]}, "structure_relaxed_by_DFT": {"cell_angstrom": [[7.707, 0.0, 0.0], [2.452, 7.723, 0.0], [0.0, 0.0, 28.494]], "elements": ["F", "F", "F", "F", "Y", "F", "F", "Y", "Y", "F", "F", "Y", "F", "F", "F", "F", "F", "F", "F", "F", "Y", "F", "F", "Y", "Y", "F", "F", "Y", "F", "F", "F", "F", "F", "F", "F", "F", "Y", "F", "F", "Y", "Y", "F", "F", "Y", "F", "F", "F", "F", "V", "V", "V", "V", "V", "V", "V", "V", "V", "V", "V", "V", "V", "V", "V", "V", "V", "V", "V", "V", "V", "V", "V", "V", "V", "V", "V", "V", "V", "V", "V", "V", "V", "V", "V", "V", "V", "V", "V", "V"], "positions_angstrom": [[6.72, 6.795, 5.5], [1.054, 1.328, 5.818], [6.737, 3.662, 6.091], [4.523, 5.338, 6.112], [4.762, 7.451, 6.529], [2.615, 3.462, 6.693], [4.141, 1.261, 6.56], [8.161, 7.324, 7.004], [4.776, 3.373, 7.166], [6.476, 1.601, 7.388], [2.681, 6.955, 7.369], [8.327, 2.959, 7.475], [8.568, 5.274, 7.773], [6.22, 6.739, 8.098], [2.011, 1.221, 8.188], [6.459, 3.982, 8.595], [4.11, 4.926, 8.676], [8.524, 7.484, 9.17], [4.42, 2.166, 9.217], [1.962, 3.548, 9.325], [2.243, 5.787, 9.659], [7.787, 1.859, 9.786], [4.093, 7.111, 9.885], [5.788, 5.578, 10.058], [2.281, 1.565, 10.385], [6.427, 7.735, 10.579], [7.99, 5.237, 10.67], [5.824, 1.347, 10.806], [6.083, 3.57, 11.162], [3.685, 4.934, 11.216], [9.664, 7.334, 11.334], [3.978, 2.267, 11.812], [1.624, 3.136, 11.994], [6.064, 5.809, 12.272], [1.887, 0.453, 12.261], [7.143, 1.878, 12.712], [7.479, 4.102, 12.872], [5.298, 0.203, 12.91], [9.342, 5.427, 13.042], [3.382, 3.95, 13.267], [9.877, 7.528, 13.605], [3.986, 6.097, 13.721], [5.472, 3.727, 14.044], [5.792, 7.484, 13.843], [3.447, 2.001, 14.325], [1.249, 3.56, 14.69], [7.174, 5.66, 14.432], [1.36, 0.845, 14.575], [15.408, 11.449, 16.329], [13.476, 9.882, 16.361], [16.582, 15.344, 16.896], [14.507, 13.73, 16.706], [12.488, 12.283, 16.571], [10.506, 10.775, 16.549], [16.186, 9.213, 16.659], [13.744, 16.074, 16.513], [11.733, 14.647, 16.784], [17.391, 13.156, 16.416], [16.815, 11.13, 18.714], [14.785, 9.589, 18.742], [18.017, 14.977, 18.837], [15.966, 13.381, 18.753], [13.924, 11.825, 18.699], [11.909, 10.321, 18.692], [9.892, 8.835, 18.759], [15.162, 15.729, 18.792], [13.157, 14.146, 18.784], [11.129, 12.608, 18.737], [15.374, 11.477, 20.908], [13.342, 9.933, 20.908], [16.6, 15.339, 20.908], [14.568, 13.794, 20.908], [12.536, 12.25, 20.908], [10.505, 10.705, 20.908], [16.18, 9.16, 20.908], [13.762, 16.111, 20.908], [11.73, 14.567, 20.908], [17.406, 13.022, 20.908], [16.793, 11.091, 23.012], [14.761, 9.546, 23.012], [18.019, 14.953, 23.012], [15.987, 13.408, 23.012], [13.955, 11.864, 23.012], [11.924, 10.319, 23.012], [9.892, 8.774, 23.012], [15.181, 15.725, 23.012], [13.149, 14.18, 23.012], [11.118, 12.636, 23.012]]}, "run_times": ["search of a film's placings with PET-MAD (88 atoms): 120 s on 16 vCPUs (AMD EPYC).", "r²SCAN+rVV10 relaxation of a slab, 5 runs (40 to 88 atoms): 33 to 355 s each on 16 vCPUs (AMD EPYC, Intel Xeon).", "r²SCAN+rVV10 levels of a slab (88 atoms): 48 s on 16 vCPUs (Intel Xeon)."]}